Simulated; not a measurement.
{"formula": "ZnSc2Se4", "space_group": "Fd-3m", "property": "Seebeck coefficient against doping and temperature", "of": {"carriers": "electrons"}, "method": {"name": "Boltzmann equation at a constant relaxation time, on HSE06's bands with spin–orbit coupling, as our own script fitted them to its levels and r²SCAN's", "program": "The DFT code and BoltzTraP2 26.3.1", "known_error": "In our tests on 16 doped crystals with gaps under 1 eV in r²SCAN, it missed 66 measured coefficients by 20 μV/K in the median, and nine in ten by under 70."}, "notes": ["BoltzTraP2 interpolated the bands from 27 k-points that symmetry leaves distinct, and misses further points near the edges by about 1 meV.", "Each mass is that of one parabolic band with as many electrons and the same conductivity or Seebeck coefficient. Those are of the electrons alone, and count the undoped crystal's own among them.", "While one sign of carrier conducts, the coefficient depends on how the relaxation time changes with energy, and not on its length. The second set of values has scattering in proportion to the density of states, which in doped crystals missed measurements by more, nearly always falling short, and sometimes had the wrong sign.", "The highest power factor is sought among the dopings of 10¹⁷ to 10²¹ per cm³ that give the coefficient the carriers' own sign, and leave the Fermi level within 0.5 eV of the gap.", "Doping only moves the Fermi level in the static crystal's bands, which is crude at 10²¹ per cm³. Phonon drag and polarons are left out, and whether the crystal can be so doped or so heated isn't calculated."], "caution": "Some of these results are doubtful; see the notes after them.", "structure": {"origin_choice": 2, "cell": {"a": 10.999}, "sites": [["Zn", "8a", 0.125, 0.125, 0.125], ["Sc", "16d", 0.5, 0.5, 0.5], ["Se", "32e", 0.2545, 0.2545, 0.2545]], "relaxed_in": "r²SCAN", "starting_structure": "a calculated one from the Materials Project"}, "values": {"net_doping_per_cm3": [1e+18, 1e+19, 1e+20, 1e+21], "seebeck_coefficient_microvolt_per_K": {"300 K": [-313, -137, -39, null], "600 K": [-407, -218, -77, null], "900 K": [-442, -272, -111, null]}, "seebeck_coefficient_with_scattering_by_density_of_states_microvolt_per_K": {"300 K": [-259, -93, -15, null], "600 K": [-348, -162, -34, null], "900 K": [-396, -210, -56, null]}, "conductivity_over_relaxation_time_1e18_per_ohm_m_s": {"300 K": [0.11, 1.0, 8.1, null], "600 K": [0.098, 0.96, 7.9, null], "900 K": [0.095, 0.88, 7.5, null]}, "undoped_seebeck_coefficient_microvolt_per_K": {"600 K": -259, "900 K": -172}, "undoped_seebeck_coefficient_with_scattering_by_density_of_states_microvolt_per_K": {"600 K": -665, "900 K": -457}, "undoped_conductivity_over_relaxation_time_1e18_per_ohm_m_s": {"600 K": 0.00087, "900 K": 0.025}, "undoped_carriers_of_each_sign_per_cm3": {"600 K": 6000000000000000.0, "900 K": 1.9e+17}, "fermi_level_above_the_conduction_band_bottom_eV": {"300 K": [-0.03, 0.06, 0.27, null], "600 K": [-0.11, 0.02, 0.26, null], "900 K": [-0.22, -0.04, 0.24, null]}, "conductivity_mass_in_electron_masses": {"300 K": [0.26, 0.27, 0.35, null], "600 K": [0.29, 0.29, 0.36, null], "900 K": [0.31, 0.32, 0.37, null]}, "seebeck_mass_in_electron_masses": {"300 K": [0.24, 0.25, 0.28, null], "600 K": [0.26, 0.26, 0.29, null], "900 K": [0.27, 0.27, 0.29, null]}, "highest_power_factor_over_relaxation_time_1e10_W_per_m_K2_s": {"300 K": 1.9, "600 K": 5.3, "900 K": 9.5}, "doping_at_that_power_factor_per_cm3": {"300 K": 1e+19, "600 K": 3e+19, "900 K": 7e+19}, "seebeck_coefficient_at_that_power_factor_microvolt_per_K": {"300 K": -132, "600 K": -134, "900 K": -135}, "gap_of_these_bands_eV": 0.85}, "ground_state": {"method": "r²SCAN", "program": "dft", "energy_above_hull_meV_per_atom": 14, "magnetic_order": "none"}, "notes_on_the_results": {"notes": ["The bands are r²SCAN's, corrected by a fit to HSE06's own levels at 27 k-points. Near the edges the fit misses a point that is left out of it by about 1 meV, on average.", "The bands have a gap of 0.85 eV, against a gap of 0.38 eV in r²SCAN with spin–orbit coupling.", "Within 0.3 eV of their bottom, the conduction bands have minima at Γ (one valley).", "The undoped crystal's own electrons and holes change the coefficient by 10 μV/K or more up to 10¹⁸ per cm³ at 900 K, and the second set's often at heavier doping and lower temperature too. Those values hang on the gap, and on giving electrons and holes the same relaxation time.", "The undoped values hang on the gap, and the coefficient above all on the assumption that electrons and holes have the same relaxation time. At 600 K they hold only for a perfect crystal, since a real one's defects can outnumber so few carriers. At 300 K the gap is too wide for the sums to give them.", "A null Seebeck coefficient at one doping is where the Fermi level would lie over 0.5 eV beyond the gap, which wasn't calculated.", "The remaining notes are on the crystal's structure and ground state.", "At its size, the gap in r²SCAN is typically 20 to 40% too narrow, by our tests, and can be under half the real one."]}, "run_times": {"this_property": ["r²SCAN+SOC single point with band energies, 4 runs (14 atoms, 4×4×4 k-mesh): from 11 s (bands at 10 k-points) to 25 s (bands at 31 k-points) on 16 vCPUs, summing to 67 s.", "Gaussian-process model of a hybrid's correction to the bands, 3 runs: 1 s each on 4 vCPUs (Intel Xeon), summing to 3 s.", "HSE06+SOC single point with band energies, 3 runs (14 atoms, 16 k-points, light settings): from 56 s to 4.2 min (both of those: bands at 9 k-points) on 32 vCPUs, summing to 6.9 min.", "BoltzTraP2, band interpolation and Boltzmann transport (14 atoms, 6 bands, 27 irreducible k-points): 3 s on 4 vCPUs (Intel Xeon).", "BoltzTraP2, band interpolation and search for valleys (14 atoms, 6 bands, 27 irreducible k-points): 2 s on 4 vCPUs (Intel Xeon).", "Together these used 4.0 vCPU-hours."]}}